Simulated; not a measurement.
{"formula": "TmAl3(BO3)4", "space_group": "R32", "property": "band gap", "method": {"name": "HSE06, without phonons or spin–orbit coupling", "program": "our DFT code"}, "notes": ["HSE06's band edges were sought on its k-mesh, at points where the ground state's bands lie at or near their edges, and where its own levels pointed to a narrower gap. So a place that symmetry doesn't fix is usually taken from those bands, and is only rough.", "Real 4f levels can lie within the gap, and absorb light below it.", "Coordinates of k are in the reciprocal axes of the conventional cell.", "The remaining notes are on the crystal's structure and ground state.", "Tm is calculated as trivalent, with its 4f electrons held in the core, so their moment and levels are left out. Its PAW file is pslibrary's, regenerated with an added f projector that was set by agreement with VASP.", "Tm's empty 4f level may really lie below the conduction band, and narrow the gap."], "structure": {"cell": {"a": 9.261, "c": 7.19}, "sites": [["Tm", "3a", 0, 0, 0], ["Al", "9d", 0.4445, 0, 0], ["B", "3b", 0, 0, 0.5], ["B", "9e", 0.5562, 0, 0.5], ["O", "9e", 0.1488, 0, 0.5], ["O", "9e", 0.408, 0, 0.5], ["O", "18f", 0.0327, 0.8173, 0.186]], "relaxed_in": "r²SCAN", "starting_structure": "a measured one from the Crystallography Open Database"}, "values": {"band_gap_eV": 7.63, "gap_type": "indirect", "valence_top_at": "zone-boundary point k = (0.5, 0.5, 0)", "conduction_bottom_at": "near k = (0, 0.03, 0.57)", "least_direct_gap_eV": 7.7, "least_direct_gap_at": "near k = (0.19, 0.05, 0.57)"}, "ground_state": {"method": "r²SCAN", "program": "our DFT code", "energy_above_hull_meV_per_atom": 0, "band_gap_eV": 6.41, "magnetic_order_without_4f_moments": "none"}, "notes_on_the_results": {"on_the_method": {"known_error": "In our tests on 19 crystals other than halides to which it gave over 6 eV, HSE06 missed the measured gap, mostly an edge of absorption, by 0.65 eV on average, and was usually too narrow."}}, "run_times": {"this_property": ["Our DFT code, HSE06 single point with band energies (20 atoms, 28 k-points, bands at 5 k-points): 51 s on 16 vCPUs (AMD EPYC)."]}}